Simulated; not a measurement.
{"property": "how strain changes a hop's barrier", "host": "rhombohedral LaAlO3", "formula": "LaAlO3", "defect": "an interstitial Br", "symbol": "Br_i", "method": "Plane-wave PAW DFT, in a supercell of 160 sites with one k-point away from Γ, Gaussian smearing of 0.01 eV and no symmetry, at 0 K and without vibrations, dispersion or spin–orbit coupling. The starts are the lowest form and the highest saddle of the lowest path for long-range travel that a search with elastic bands had found in r²SCAN, without strain and with an older build. r²SCAN relaxed the atoms to 0.005 eV/Å without strain, and to 0.01 at each strain of the series. The saddle, to twice those forces, came from a minimum-mode search that tested its curvature and order once but not its ends, and was mostly followed by relaxations across that mode and our own Newton steps along it. HSE06 and PBEsol each moved the atoms again, without strain. Each method has its own lattice and elastic constants, and its cutoff's middle is 570 eV in r²SCAN, 510 eV in HSE06 and 510 eV in PBEsol. Each relaxed cell was searched for lower electronic states. A strained one starts from the unstrained structure and magnetic order, so another form may come lower under strain. Dipoles come from the stress less the perfect supercell's, averaged over the defect's own symmetry. Charged formation energies have Kumagai and Oba's correction, with r²SCAN's static permittivity and its slope in the strain. Their dipoles take the band edge's own slope, in place of the program's estimated offset. A barrier is a plain difference of energies.", "known_error": "This kind missed its check against measurements. The main methods missed five measured migration volumes, all small, by 93% of their mean size on average. Only one was in a host with a gap, germanium, where r²SCAN has the right sign but over twice the size. No saddle's anisotropy was checked. A migration volume can depend on the supercell's size, mostly in oxides and Ge. In r²SCAN a larger supercell changed 13 of 77 migration volumes by over 10% and 0.5 Å³, with a median of 19% among those. Ten of them were among the 32 in oxides, and two among the five in Ge.", "definitions": "Strain and stress are positive in tension. The conventional cell's a lies along x and its b in the plane of x and y, and tensors are listed as xx, yy, zz, yz, xz and xy. The elastic dipole is minus the formation energy's slope in the strain, with the atoms' chemical potentials fixed. The relaxation volume is that energy's slope in the pressure, where 1 Å³ is 6.24 meV/GPa. It's the crystal's change of volume at a fixed number of sites. An atom's listed neighbours are only its nearest, and may leave out bonds that are over about a tenth longer. A charged defect's values depend on where its electrons go, and have the Fermi level tied to the valence band's top unless they name the conduction band. Where a strain splits either edge, dipoles and slopes take its mean. The barrier is the saddle's energy over the lowest form's, which needn't lie beside it, and leaves out the defect's formation. The migration dipole is the saddle's less the mean over the lowest form's orientations, and a positive migration volume means that pressure raises the barrier. Under biaxial strain the crystal is a film on the named plane with a free face, and under uniaxial stress a bar along the named direction with free sides, both by linear elasticity. Slopes are for the printed orientation under each equivalent plane or direction. The series takes at each sign the one that lowers the energy most, as if the defect could turn, and does so for the form and the saddle separately, so it gives the easiest copy of this hop, which needn't be enough for long-range travel. The barrier's slopes hold only while a strain splits the lowest form's orientations by less than kT.", "notes": ["This host's stress is far from linear in a strain of 1%, so its elastic constants, and the volumes and slopes that rest on them, are rough.", "In its lowest form the added Br has taken a site of O, and the lattice nearby has made room for the O that it ousted.", "Another form lay within 0.15 eV of the lowest, and could fall below it under strain.", "This charge needn't be the stable one at a given Fermi level.", "In r²SCAN a first series tipped the lowest form into a form that is 0.01 eV lower even without strain, and all its values are for that form.", "At a biaxial strain of -2% in r²SCAN, the lowest form may have changed its form, as an atom moved 0.35 Å and its energy is 155 meV higher than the stresses account for.", "At a biaxial strain of -1% in r²SCAN, the lowest form may have changed its form, as an atom moved 0.35 Å and its energy is 29 meV lower than the stresses account for.", "At a uniaxial strain of -1% in r²SCAN, the lowest form may have changed its form, as its energy is 17 meV higher than the stresses account for.", "At a uniaxial strain of +1% in r²SCAN, the lowest form may have changed its form, as its energy is 16 meV higher than the stresses account for.", "The test that the saddle is of first order didn't settle.", "At a biaxial strain of -2% in r²SCAN, the saddle may have changed its form, as an atom moved 0.24 Å and its energy is 166 meV higher than the stresses account for.", "At a uniaxial strain of +1% in r²SCAN, the saddle may have changed its form, as its energy is 17 meV higher than the stresses account for.", "The series has no value for the saddle at a biaxial strain of -1%, since the whole supercell distorted, so the strained host may not be stable around it."], "host_crystal": {"space_group": "R-3c", "a_b_c_Å": {"r²SCAN": [5.369, 5.369, 13.111], "HSE06": [5.359, 5.359, 13.07], "PBEsol": [5.354, 5.354, 13.05]}, "volume_per_atom_Å3": {"r²SCAN": 10.91, "HSE06": 10.83, "PBEsol": 10.8}, "bulk_modulus_GPa": {"r²SCAN": 200, "HSE06": 200, "PBEsol": 195}, "elastic_constants_in_r²SCAN_GPa": {"C11": 335, "C12": 164, "C13": 95, "C14": 47, "C24": -47, "C33": 427, "C44": 114, "C56": 47, "C66": 86}, "band_gap_eV": {"r²SCAN": 4.39, "HSE06": 5.46, "PBEsol": 3.94}, "gap_under_pressure_meV_per_GPa": {"r²SCAN": -5.9, "HSE06": -9.1, "PBEsol": -7.3}}, "lowest_form": {"charge": -1, "net_spin_μB": 0, "structure_in_r²SCAN": {"point_group_within_0.1_Å": "1", "in_words": "One Br has 2 Al at 2.29 to 2.41 Å, 2 O at 2.63 to 2.64 Å and 4 La at 2.83 to 2.88 Å, and lies 0.15 Å from a site of O, which in the perfect crystal has 6 neighbours at a mean 2.42 Å. One O has 2 Al at 1.80 to 1.92 Å and 2 La at 2.21 to 2.22 Å, and lies 1.06 Å from a site of O, which in the perfect crystal has 6 neighbours at a mean 2.42 Å. One O lies between the sites, with 2 Al at 1.82 to 1.97 Å, 1 O at 2.18 Å and 2 La at 2.19 to 2.20 Å. The host's other largest moves are Al by 0.63 Å, O by 0.46 Å, O by 0.41 Å and O by 0.38 Å.", "nearest_atoms_Å": ["Br 1.85 -1.00 1.48", "O -1.74 0.08 -0.16", "O -0.11 0.92 -1.32", "Al 0.02 -0.14 0.16", "Al -2.02 1.20 -1.69", "La 0.64 -0.30 -2.98", "La 0.68 2.88 -0.69", "La -2.21 -2.02 -0.68", "La -2.27 1.31 1.61", "Al 3.47 -1.98 2.77", "O -0.91 2.10 -3.20", "O -0.77 -1.35 1.54", "O 2.21 0.65 -0.54", "O 0.46 -1.67 -0.86", "La 3.37 1.40 1.43", "La 0.41 -0.28 3.81", "La 3.32 -1.79 -0.83", "La 0.47 -3.52 1.54"]}, "Bader_charges_and_volumes_in_r²SCAN": "Br -0.75 e and 18.5 Å³; O -1.50 e and 9.6 Å³; O -1.49 e and 9.7 Å³; the perfect host's Al +2.60 e and 3.0 Å³; the perfect host's La +2.14 e and 16.6 Å³; the perfect host's O -1.58 e and 11.6 Å³", "elastic_dipole_eV": {"r²SCAN": [52.6, 29.4, 47.4, -9.9, -1.5, 1.3], "HSE06": [53.1, 27.1, 48.8, -9.6, -1.1, 1.0], "PBEsol": [48.5, 24.6, 46.7, -9.5, 0.3, -0.3]}, "relaxation_volume_Å3": {"r²SCAN": 34.4, "HSE06": 34.3, "PBEsol": 32.6}, "relaxation_volume_with_the_Fermi_level_at_the_conduction_band_Å3": {"r²SCAN": 35.4, "HSE06": 35.7, "PBEsol": 33.8}}, "saddle": {"charge": -1, "net_spin_μB": 0, "structure_in_r²SCAN": {"point_group_within_0.1_Å": "1", "in_words": "One Br lies between the sites, with 2 O at 2.43 Å, 1 Al at 2.46 Å, 2 La at 2.54 to 2.57 Å, 2 O at 2.58 Å and 2 Al at 2.74 Å. One O has 1 Al at 1.96 Å, 1 Al at 2.16 Å and 2 La at 2.23 to 2.27 Å, and lies 0.88 Å from a site of O, which in the perfect crystal has 6 neighbours at a mean 2.42 Å. The host's other largest moves are La by 0.66 Å, O by 0.64 Å, La by 0.60 Å and O by 0.54 Å.", "nearest_atoms_Å": ["O -0.74 -0.56 0.78", "Br 0.74 0.56 -0.78", "Al 1.05 -1.05 1.41", "Al -1.72 0.52 -0.82", "La -1.64 0.51 2.52", "La -1.64 -2.59 0.29", "O -0.74 1.67 -2.35", "La 1.14 2.62 0.66", "La 1.11 -1.52 -2.24", "O 2.75 -0.48 0.46", "O 2.75 1.39 -2.18", "Al 1.05 2.10 -3.03"]}, "Bader_charges_and_volumes_in_r²SCAN": "Br -0.63 e and 18.2 Å³; O -1.47 e and 10.5 Å³", "elastic_dipole_eV": {"r²SCAN": [43.4, 38.9, 50.4, -0.1, -0.4, -0.6], "HSE06": [44.3, 36.3, 51.3, 0.5, -0.2, -0.6], "PBEsol": [41.8, 32.7, 48.1, 0.8, -0.2, -0.8]}, "relaxation_volume_Å3": {"r²SCAN": 35.2, "HSE06": 35.1, "PBEsol": 33.4}, "relaxation_volume_with_the_Fermi_level_at_the_conduction_band_Å3": {"r²SCAN": 36.2, "HSE06": 36.5, "PBEsol": 34.6}}, "hop": {"largest_moves_between_its_ends": "Br by (0.0, 1.3, -1.8) Å, O by (0.5, 1.1, -1.5) Å and O by (-0.5, 1.0, -1.5) Å", "barrier_eV": {"r²SCAN": 1.49, "HSE06": 1.43, "PBEsol": 1.21}, "migration_dipole_eV": {"r²SCAN": [2.4, -2.1, 2.9, -0.1, -0.4, -0.6], "HSE06": [4.2, -3.7, 2.6, 0.5, -0.2, -0.6], "PBEsol": [5.2, -3.8, 1.4, 0.8, -0.2, -0.8]}, "migration_volume_Å3": {"r²SCAN": 0.8, "HSE06": 0.8, "PBEsol": 0.8}, "slopes_of_the_barrier": {"meV_per_%_of_biaxial_strain": {"(0 0 1)": {"r²SCAN": 10, "HSE06": 7, "PBEsol": -8}}, "meV_per_%_of_strain_under_uniaxial_stress": {"[1 0 0]": {"r²SCAN": -33, "HSE06": -57, "PBEsol": -72}, "[1 1 0]": {"r²SCAN": 26, "HSE06": 37, "PBEsol": 46}, "[0 1 0]": {"r²SCAN": 13, "HSE06": 24, "PBEsol": 24}}}, "classical_rates_with_an_assumed_prefactor_of_1e13_per_s": {"at_400_°C": {"log10_of_hops_per_s": {"r²SCAN": 1.9, "HSE06": 2.3, "PBEsol": 4.0}, "factor_at_1_GPa_of_pressure": {"r²SCAN": 0.92, "HSE06": 0.92, "PBEsol": 0.92}, "range_of_the_methods_in_decades": 2.1}}}, "agreement_of_the_methods": "Each of the defect's volumes and slopes has 3 methods. Of the 9 that aren't close to zero, they differ on the sign of 1 (the biaxial slope for the barrier on (0 0 1)), and their range is a median 5% of the largest size.", "series_in_r²SCAN": {"hydrostatic_pressure": {"volume_change_%": [-1.5, 0.0, 1.5], "pressure_GPa": [3.11, 0.0, -2.89], "lowest_form": {"mean_distance_from_Br_to_its_2_nearest_Al_Å": [2.334, 2.353, 2.373]}, "saddle": {"mean_distance_from_Br_to_its_4_nearest_O_Å": [2.488, 2.507, 2.53]}, "barrier_eV": [1.504, 1.489, 1.472]}, "biaxial_strain_on_(0 0 1)": {"strain_%": [-2.0, -1.0, 0.0, 1.0, 2.0], "stress_GPa": [-9.87, -4.75, 0.0, 4.41, 8.51], "volume_change_per_unit_strain": 1.56, "lowest_form": {"mean_distance_from_Br_to_its_2_nearest_Al_Å": [2.32, 2.336, 2.353, 2.378, 2.404]}, "saddle": {"mean_distance_from_Br_to_its_4_nearest_O_Å": [2.48, null, 2.507, 2.526, 2.562]}, "barrier_eV": [1.535, null, 1.489, 1.521, 1.583]}, "uniaxial_stress_along_[1 0 0]_unless_another_is_named": {"strain_%": [-1.0, 0.0, 1.0], "stress_GPa": [-2.92, 0.0, 3.09], "volume_change_per_unit_strain": 0.35, "lowest_form": {"direction": ["[0 1 0]", null, "[1 0 0]"], "mean_distance_from_Br_to_its_2_nearest_Al_Å": [2.347, 2.353, 2.37]}, "saddle": {"direction": ["[1 1 0]", null, "[1 0 0]"], "mean_distance_from_Br_to_its_4_nearest_O_Å": [2.521, 2.507, 2.518]}, "barrier_eV": [1.608, 1.489, 1.711]}}, "run_times": ["r²SCAN relaxation and search for lower states of the perfect supercell, in the DFT code (160 atoms): 339 s on 8 vCPUs (AMD EPYC).", "r²SCAN relaxation and search for lower states, in the DFT code, 3 runs (161 atoms): 274 to 359 s each on 8 vCPUs (AMD EPYC 9755).", "r²SCAN relaxations and searches for lower states under strain of the perfect supercell, in the DFT code, 5 runs (160 atoms): 477 to 950 s each on 8 vCPUs (AMD EPYC).", "r²SCAN relaxations and searches for lower states under strain, in the DFT code, 2 runs (161 atoms): 1,912 to 2,109 s each on 8 vCPUs (AMD EPYC 9755).", "r²SCAN saddle search and search for lower states, in the DFT code (161 atoms): 1,436 s on 8 vCPUs (AMD EPYC 9755).", "r²SCAN saddle searches and searches for lower states under strain, in the DFT code (161 atoms): 7,579 s on 8 vCPUs (AMD EPYC 9755).", "HSE06 relaxation and search for lower states of the perfect supercell, in the DFT code (160 atoms): 37 s on one H200.", "HSE06 relaxation and search for lower states, in the DFT code (161 atoms): 32 s on one H100.", "HSE06 saddle search and search for lower states, in the DFT code (161 atoms): 31 s on one H100.", "PBEsol relaxation and search for lower states of the perfect supercell, in the DFT code (160 atoms): 165 s on 8 vCPUs (AMD EPYC).", "PBEsol relaxation and search for lower states, in the DFT code (161 atoms): 167 s on 8 vCPUs (AMD EPYC 9755).", "PBEsol saddle search and search for lower states, in the DFT code (161 atoms): 245 s on 8 vCPUs (AMD EPYC 9755)."]}